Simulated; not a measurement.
{"material": "amorphous Si₀.₉Be₀.₁O₁.₉ on 4H-SiC", "family": "amorphous insulators on GaN and silicon carbide", "design": {"channel": "4H-SiC", "host": "Si", "guest": "Be", "share": 0.1, "nitrogen": 0}, "what": "one cell of amorphous Si₀.₉Be₀.₁O₁.₉", "formula": "Be4O76Si36", "method": "Quenched from the melt with the learned potential PET-MAD, which also gave the vibrations, and relaxed with its cell in r²SCAN (our DFT code). The gap with vibrations is from one snapshot, so its difference from the gap at rest is noisy. A gap is at Γ. It passes over one filled level for every 20 anions, and up to as many empty ones that are spread over fewer than ten atoms. The optical permittivity is from r²SCAN in VASP.", "check_against_measurements": {"summary": "Barriers for holes were compared with 18 photoemission values from three groups, mostly of simple oxides on GaN. A change of insulator within one group's values was 0.63 eV off, against 1.03 eV for predicting no change, but among the metal oxides alone it was hardly better than predicting no change. Barriers for electrons failed the same check (1.6 eV off, no better than no change), and oxynitrides, the interface's own dipole and the other properties are unchecked.", "properties": {"barrier for holes": {"bar": "missed, with an error in a change of 0.63 eV, where 0.5 was allowed and predicting no change gives 1.03", "least_change_taken_as_resolved": "0.65 eV"}}, "failed": {"barrier for electrons": "an error in a change of 1.63 eV, against a bar of 0.50 and 1.60 for predicting no change"}}, "known_limit": "Against 12 measured cases on GaN and SiC, ten of this method's conduction edges were within about 0.8 eV, as often high as low. MgO's was about 3 eV too low, and that of an oxide of Al and Ti 1.5 eV too high. So a change in the barrier for electrons between insulators was no better than predicting none.", "caveats": ["By our own rule, a cell is partly crystallised if its cations' strongest Bragg peak is over half a perfect crystal's. Glassy ones have 0.15 to 0.4 of it, and some lie between.", "The hybrid's gaps of these glasses can miss those of real films by about 2 eV either way. Silica's is 9.9 eV against a measured 8.9 (Afanas'ev and Stesmans, 2000), and MgO's barriers on GaN are 2.3 eV for holes and 0.1 for electrons, against a measured 1.2 and 2.8 (Supardan and colleagues, 2019)."], "quench_ps": 13.8, "partly_crystallised": false, "density_g_cm3": 2.254, "optical_permittivity_zz": 2.181, "gap_ev": {"r2scan": 5.19, "hse06": 6.322, "dielectric_dependent_pbe0": 9.274, "dielectric_dependent_pbe0_with_vibrations": 9.074}, "cations": {"Be": {"anions_around": 3.0, "median_bond_angstrom": 1.572}, "Si": {"anions_around": 4.0, "median_bond_angstrom": 1.617}}, "largest_force_left_ev_angstrom": 0.021, "structure_from_learned_potential": {"lattice_angstrom": [[11.837, 0.0, 0.0], [0.0, 11.837, 0.0], [0.0, 0.0, 11.837]], "sites_fractional": [["O", 0.9382, 0.2638, 0.105], ["O", 0.2835, 0.2468, 0.5191], ["O", 0.3599, 0.8744, 0.3287], ["O", 0.316, 0.8471, 0.0298], ["O", 0.7185, 0.4698, 0.336], ["O", 0.6237, 0.3911, 0.519], ["O", 0.9343, 0.7901, 0.8646], ["Si", 0.1595, 0.5484, 0.7329], ["O", 0.5038, 0.5211, 0.3888], ["O", 0.5022, 0.7421, 0.4389], ["O", 0.6457, 0.3382, 0.7258], ["O", 0.3498, 0.8215, 0.5772], ["O", 0.4414, 0.0887, 0.8945], ["O", 0.3681, 0.787, 0.8106], ["Si", 0.9517, 0.6786, 0.7902], ["O", 0.2909, 0.5398, 0.774], ["Si", 0.4107, 0.8535, 0.6976], ["Si", 0.4109, 0.7985, 0.9427], ["O", 0.0869, 0.5786, 0.4234], ["O", 0.8527, 0.6169, 0.4464], ["O", 0.1037, 0.857, 0.9841], ["Si", 0.3761, 0.2595, 0.6214], ["Si", 0.2417, 0.3362, 0.4208], ["Si", 0.7895, 0.5482, 0.946], ["Si", 0.4146, 0.8454, 0.4581], ["O", 0.6825, 0.156, 0.1959], ["Si", 0.1902, 0.8339, 0.0836], ["O", 0.8538, 0.0434, 0.4646], ["O", 0.7227, 0.8334, 0.1478], ["Si", 0.9765, 0.8929, 0.9447], ["Si", 0.0662, 0.3275, 0.8214], ["Si", 0.2222, 0.3713, 0.0295], ["O", 0.3119, 0.3033, 0.31], ["O", 0.2218, 0.0471, 0.8534], ["O", 0.0808, 0.6316, 0.8058], ["O", 0.1595, 0.5123, 0.2383], ["Be", 0.8358, 0.8951, 0.1594], ["O", 0.2647, 0.0736, 0.3157], ["O", 0.4997, 0.4762, 0.0698], ["O", 0.7554, 0.2557, 0.9958], ["Si", 0.7285, 0.0831, 0.5024], ["O", 0.9288, 0.7074, 0.6554], ["Si", 0.592, 0.4226, 0.8176], ["O", 0.1725, 0.707, 0.1316], ["O", 0.7996, 0.6402, 0.2278], ["Be", 0.9173, 0.6974, 0.5161], ["O", 0.449, 0.676, 0.9877], ["O", 0.9028, 0.9245, 0.0506], ["O", 0.5455, 0.8361, 0.6809], ["Si", 0.5555, 0.0113, 0.9075], ["Si", 0.2316, 0.5866, 0.151], ["Si", 0.5935, 0.1784, 0.2964], ["Be", 0.8715, 0.8275, 0.63], ["O", 0.937, 0.4764, 0.2951], ["O", 0.1495, 0.3072, 0.1258], ["O", 0.4577, 0.1162, 0.2796], ["O", 0.3919, 0.3888, 0.6556], ["Si", 0.4042, 0.5159, 0.6994], ["O", 0.6878, 0.4743, 0.8951], ["O", 0.0741, 0.1971, 0.7791], ["Si", 0.3422, 0.0805, 0.8003], ["Si", 0.3875, 0.0087, 0.3451], ["O", 0.345, 0.3145, 0.0405], ["O", 0.3077, 0.6543, 0.4224], ["O", 0.6283, 0.0064, 0.7926], ["O", 0.062, 0.9757, 0.3873], ["Si", 0.8266, 0.5552, 0.3298], ["Si", 0.2093, 0.5795, 0.484], ["O", 0.1688, 0.3454, 0.9088], ["O", 0.3633, 0.6078, 0.1834], ["O", 0.504, 0.2174, 0.5901], ["O", 0.0868, 0.136, 0.999], ["O", 0.4477, 0.9842, 0.4656], ["Si", 0.6602, 0.1857, 0.0635], ["O", 0.9155, 0.8366, 0.5004], ["Si", 0.1321, 0.0159, 0.2778], ["O", 0.547, 0.2597, 0.0832], ["Si", 0.712, 0.7017, 0.1412], ["O", 0.5826, 0.6573, 0.1681], ["O", 0.6453, 0.1081, 0.397], ["Si", 0.4732, 0.3532, 0.0198], ["O", 0.3813, 0.9852, 0.7121], ["O", 0.1747, 0.6092, 0.611], ["O", 0.9445, 0.332, 0.8859], ["O", 0.3278, 0.1955, 0.7303], ["O", 0.6335, 0.0688, 0.0017], ["Si", 0.6554, 0.9203, 0.6889], ["O", 0.5041, 0.3456, 0.8882], ["O", 0.2708, 0.4574, 0.4761], ["Si", 0.6033, 0.4249, 0.3893], ["O", 0.4277, 0.5956, 0.5914], ["Si", 0.8724, 0.3278, 0.0036], ["O", 0.9992, 0.9975, 0.8543], ["O", 0.5187, 0.528, 0.771], ["O", 0.7298, 0.2002, 0.5747], ["O", 0.7446, 0.6548, 0.0146], ["O", 0.7734, 0.8591, 0.6993], ["Si", 0.4755, 0.6063, 0.1031], ["Si", 0.6255, 0.284, 0.6032], ["Si", 0.0938, 0.0936, 0.8686], ["Si", 0.9242, 0.9393, 0.4031], ["O", 0.8513, 0.4596, 0.0325], ["Be", 0.3366, 0.1886, 0.2773], ["O", 0.8818, 0.9126, 0.2808], ["O", 0.23, 0.507, 0.039], ["O", 0.5654, 0.309, 0.3223], ["O", 0.8677, 0.5828, 0.8393], ["O", 0.6606, 0.9896, 0.5717], ["O", 0.0927, 0.4251, 0.7269], ["Si", 0.4398, 0.6199, 0.4576], ["Si", 0.0666, 0.476, 0.3317], ["O", 0.1691, 0.9218, 0.188], ["O", 0.108, 0.3542, 0.3856], ["Si", 0.06, 0.2048, 0.1124], ["O", 0.5164, 0.8854, 0.9437], ["O", 0.0723, 0.1236, 0.2209]]}, "structure_after_r2scan": {"lattice_angstrom": [[11.695, -0.016, 0.34], [-0.016, 11.898, 0.07], [0.34, 0.07, 11.989]], "sites_fractional": [["O", 0.9218, 0.2572, 0.1054], ["O", 0.2843, 0.2469, 0.5195], ["O", 0.3552, 0.8729, 0.3377], ["O", 0.3151, 0.8359, 0.0287], ["O", 0.7244, 0.4641, 0.3346], ["O", 0.6229, 0.3942, 0.52], ["O", 0.937, 0.7961, 0.8577], ["Si", 0.1626, 0.5496, 0.733], ["O", 0.5079, 0.5208, 0.3863], ["O", 0.5073, 0.7445, 0.4357], ["O", 0.6448, 0.3318, 0.7233], ["O", 0.3559, 0.8179, 0.5847], ["O", 0.4428, 0.092, 0.889], ["O", 0.3731, 0.7811, 0.8138], ["Si", 0.9535, 0.6827, 0.7877], ["O", 0.293, 0.5425, 0.7727], ["Si", 0.4162, 0.8496, 0.7008], ["Si", 0.416, 0.7938, 0.9413], ["O", 0.0863, 0.576, 0.4318], ["O", 0.8483, 0.6177, 0.4431], ["O", 0.1023, 0.8475, 0.984], ["Si", 0.3745, 0.2591, 0.6186], ["Si", 0.2416, 0.3346, 0.4224], ["Si", 0.7847, 0.5466, 0.9452], ["Si", 0.4157, 0.8446, 0.4611], ["O", 0.6773, 0.1579, 0.1889], ["Si", 0.1856, 0.8326, 0.0833], ["O", 0.8557, 0.0385, 0.4597], ["O", 0.7196, 0.8274, 0.1564], ["Si", 0.9777, 0.8901, 0.9452], ["Si", 0.0712, 0.3303, 0.8264], ["Si", 0.2108, 0.3854, 0.0321], ["O", 0.3102, 0.2994, 0.3091], ["O", 0.2251, 0.0453, 0.8614], ["O", 0.0827, 0.636, 0.8031], ["O", 0.1689, 0.5119, 0.2488], ["Be", 0.834, 0.888, 0.1636], ["O", 0.2643, 0.0717, 0.311], ["O", 0.5037, 0.4759, 0.072], ["O", 0.7453, 0.2578, 0.9906], ["Si", 0.7293, 0.0835, 0.4971], ["O", 0.9315, 0.706, 0.6534], ["Si", 0.5932, 0.4203, 0.8142], ["O", 0.1624, 0.7126, 0.1469], ["O", 0.8018, 0.6359, 0.2249], ["Be", 0.916, 0.6929, 0.5122], ["O", 0.4647, 0.6758, 0.9857], ["O", 0.8994, 0.9171, 0.0521], ["O", 0.5535, 0.8343, 0.6834], ["Si", 0.5555, 0.0138, 0.9039], ["Si", 0.2264, 0.5932, 0.1543], ["Si", 0.5953, 0.1772, 0.2988], ["Be", 0.8783, 0.8251, 0.6245], ["O", 0.9433, 0.4789, 0.2975], ["O", 0.1275, 0.323, 0.1257], ["O", 0.46, 0.115, 0.2854], ["O", 0.3863, 0.3875, 0.6528], ["Si", 0.4071, 0.513, 0.6943], ["O", 0.6875, 0.476, 0.8862], ["O", 0.0851, 0.2005, 0.788], ["Si", 0.3456, 0.0785, 0.7992], ["Si", 0.3844, 0.0065, 0.3483], ["O", 0.3342, 0.3304, 0.0475], ["O", 0.3127, 0.6546, 0.4237], ["O", 0.6336, 0.0093, 0.7894], ["O", 0.0626, 0.9721, 0.38], ["Si", 0.8287, 0.5552, 0.3286], ["Si", 0.2115, 0.5768, 0.4836], ["O", 0.1697, 0.3569, 0.911], ["O", 0.3594, 0.6131, 0.1766], ["O", 0.5051, 0.2179, 0.5861], ["O", 0.0894, 0.1434, 0.0046], ["O", 0.445, 0.9839, 0.465], ["Si", 0.6489, 0.1854, 0.0607], ["O", 0.9191, 0.8303, 0.4947], ["Si", 0.1319, 0.0201, 0.2703], ["O", 0.5317, 0.2558, 0.0843], ["Si", 0.7114, 0.6966, 0.1448], ["O", 0.5799, 0.6522, 0.1737], ["O", 0.6525, 0.1054, 0.3913], ["Si", 0.4675, 0.3567, 0.0235], ["O", 0.3863, 0.9805, 0.7155], ["O", 0.1798, 0.6064, 0.6105], ["O", 0.945, 0.3314, 0.8901], ["O", 0.3269, 0.1903, 0.7269], ["O", 0.6264, 0.0695, 0.9997], ["Si", 0.6599, 0.9235, 0.6866], ["O", 0.5021, 0.3485, 0.8926], ["O", 0.2734, 0.4558, 0.4711], ["Si", 0.6051, 0.4229, 0.3907], ["O", 0.4336, 0.5933, 0.587], ["Si", 0.8641, 0.3256, 0.0048], ["O", 0.0032, 0.002, 0.8652], ["O", 0.5217, 0.5212, 0.761], ["O", 0.7318, 0.202, 0.5634], ["O", 0.7407, 0.6517, 0.0169], ["O", 0.7814, 0.8679, 0.6932], ["Si", 0.4789, 0.6062, 0.1018], ["Si", 0.6266, 0.2845, 0.6002], ["Si", 0.0981, 0.0974, 0.8776], ["Si", 0.9245, 0.9334, 0.3983], ["O", 0.8398, 0.4566, 0.0314], ["Be", 0.34, 0.1865, 0.2778], ["O", 0.8828, 0.9057, 0.2798], ["O", 0.2155, 0.5207, 0.041], ["O", 0.5674, 0.3063, 0.3293], ["O", 0.8695, 0.5866, 0.8415], ["O", 0.6571, 0.993, 0.5706], ["O", 0.0964, 0.4266, 0.73], ["Si", 0.4452, 0.6213, 0.4551], ["Si", 0.0693, 0.4751, 0.3405], ["O", 0.1697, 0.932, 0.1757], ["O", 0.106, 0.3537, 0.3953], ["Si", 0.0506, 0.2109, 0.1152], ["O", 0.5159, 0.8878, 0.9398], ["O", 0.0714, 0.1304, 0.2222]]}, "run_times": ["r²SCAN and HSE06 on the channel's crystal in our DFT code (8 atoms): 8 s on 16 vCPUs (Intel Xeon).", "melt, quench and vibrations of the glass with PET-MAD, 6 runs (116 atoms): 2,391 to 2,605 s each on 4 vCPUs (AMD EPYC).", "r²SCAN relaxation of the glass in our DFT code, 6 runs (116 atoms): 122 to 390 s each on 16 vCPUs (AMD EPYC, Intel Xeon).", "levels of the glass in our DFT code, once with HSE06 and twice with dielectric-dependent PBE0, 6 runs (116 atoms): 245 to 318 s each on 16 vCPUs (AMD EPYC, Intel Xeon).", "melt and quench of the insulator on the channel with PET-MAD, 10 runs (290 atoms): 1,322 to 1,901 s each on 16 vCPUs (AMD EPYC).", "r²SCAN relaxation of the stack in our DFT code, 10 runs (386 atoms): 154 to 470 s each on 16 vCPUs (Intel Xeon)."]}